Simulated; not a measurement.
{"material": "amorphous SiO₂/largely crystalline HfO₂ with an oxide layer of 50% Sc and 50% V", "family": "dipole layers between amorphous silica and largely crystalline hafnia", "design": {"dopant": "Sc", "codopant": "V", "share": 50}, "added_cations_1e14_per_cm2": {"Sc": 3.63, "V": 3.63}, "method": "Learned potentials made this structure. NEP89 quenched the two films, and PET-MAD relaxed them, and then, with every mass set to 25 u, melted the middle of the stack at 5000 K, held it at 3200 K for 4.5 ps, cooled it to 1400 K in 9 ps and then to 100 K, and relaxed it. r²SCAN at 500 eV (PAW, Γ point, dipole correction) then relaxed it for up to 12 steps, towards 0.12 eV/Å. Atoms tagged 0 stayed where the potentials put them, and those tagged 2 moved as one body. The undoped stacks' and crystalline oxides' values were calculated beforehand in the DFT code, with the same PAW files. A threshold shift is the vacuum step of a blank, which is the same stack with a layer of HfO₂, less this stack's.", "check_against_measurements": "This method missed its check: for six elements, differences between mean shifts were 0.32 V off, where 0.25 was allowed and predicting no change gives 0.44. That supports a large change's direction, and not its size. The other quantities are unchecked. Measured with Sc alone, in other stacks: −0.05 V for a whole film of its oxide, with fixed charge taken out (Adachi et al., ECS Transactions 11(4), 157, 2007). No measured shift was compared for V.", "limits": "There is no silicon channel, gate metal or fixed charge, and the layer was put at the interface by hand. The potentials have no explicit long-range electrostatics. PET-MAD's energies favour large dipoles more than r²SCAN's do, so it probably exaggerates differences between layers. The slab's free faces can set its gap. The melt's height is fixed by an assumed volume for each oxide, which the added thickness mostly repeats.", "note": "This is one small glass. Its step scatters from glass to glass by 0.6 to 1.2 V, depending on the layer, so only the mean of many is a prediction. A state's shares are as the DFT code divides it among the atoms, and another division would give other shares.", "zero_of_the_shifts": "The blank only adds HfO₂ to HfO₂, which should shift nothing, yet its vacuum step lies 0.26 ± 0.05 V from that of the stack with no layer, for an unknown cause. So the zero of these shifts is unsure by about that much, and those from the blank were mostly more negative than the measured ones. This layer's mean shift is negative from the blank and positive from the stack with no layer, so the calculation doesn't show which way it moves a threshold.", "threshold_shift_of_all_cells_V": {"mean": -0.174, "standard_error": 0.071, "cells": 126, "mean_from_the_stack_with_no_layer": 0.092}, "r2SCAN": {"vacuum_step_hafnia_less_silica_eV": -0.486, "slab_gap_eV": 1.873, "highest_filled_state_shares": {"O": 0.95, "Si": 0.0, "Hf": 0.05, "V": 0.0, "Sc": 0.0}, "lowest_empty_state_shares": {"O": 0.26, "Si": 0.0, "Hf": 0.02, "V": 0.7, "Sc": 0.02}, "threshold_shift_V": -1.132, "largest_force_left_eV_per_angstrom": 0.094, "dopants": {"Sc": {"effective_coordination_number": 4.88, "oxygen_bond_angstrom": 2.058, "share_of_its_oxygens_on_Si": 0.09, "share_of_its_oxygens_on_Hf": 0.73}, "V": {"effective_coordination_number": 3.68, "oxygen_bond_angstrom": 1.722, "share_of_its_oxygens_on_Si": 0.2, "share_of_its_oxygens_on_Hf": 0.47}}, "Si_O_Si_bridges": 44, "oxygens_on_one_Si": 8, "O_O_bonds": 0}, "structure_from_the_learned_potentials": {"cell_angstrom": [10.5, 10.5, 30.0], "elements": "O O O O O O Si Si O Si Si O Si Si O O O Si O O O O O Si O Si O O O O O O Si O O Si Si Si O Si O O O O Si O O O Si O O Si Si Si O Si O O O Si O Si O O O Si O O O Si O O O Hf O Hf O O Hf O O O O O Hf Hf O O O O O O Hf O Hf O O O O Hf O O O O O O Hf Hf Hf Hf O O Hf O O O Hf Hf O O O Hf O O O Hf Hf Hf O Hf O O O Hf Hf O O Hf O O O O O Hf V Sc O V O O O O O O O Sc O O Sc Sc O O V O O O V O", "tags": "010010110101110000001111100001100101110110010101000011100010001111111111211221122212122212112112111122211112121122222122212122222121121112112111111111111111111111111111", "positions_angstrom": [[6.141, 8.973, 7.656], [0.577, 6.003, 12.102], [9.391, 1.949, 9.416], [10.166, 5.298, 6.61], [0.736, 7.689, 10.204], [6.963, 2.756, 8.768], [8.344, 3.184, 9.497], [1.969, 9.318, 12.586], [1.742, 6.793, 5.838], [4.397, 8.618, 10.8], [8.683, 5.002, 7.216], [8.964, 0.384, 11.483], [9.042, 3.478, 12.338], [5.642, 10.074, 13.087], [5.403, 3.307, 6.81], [3.148, 7.397, 8.014], [1.824, 9.548, 8.339], [3.17, 6.574, 6.61], [3.683, 3.306, 8.788], [4.172, 9.455, 9.405], [5.6, 9.224, 11.714], [7.725, 0.261, 16.028], [8.891, 7.322, 11.722], [3.437, 3.603, 10.364], [4.734, 7.113, 10.441], [0.199, 6.823, 6.36], [8.494, 9.266, 6.932], [4.538, 7.1, 5.882], [6.724, 8.22, 5.36], [4.301, 0.491, 13.102], [0.108, 3.456, 11.966], [7.877, 6.436, 6.994], [0.592, 8.653, 8.926], [3.451, 2.241, 11.232], [10.077, 9.801, 9.409], [9.043, 0.419, 9.88], [0.008, 7.398, 11.613], [7.292, 6.615, 15.162], [7.638, 0.006, 9.17], [7.825, 6.198, 12.255], [6.982, 0.422, 13.148], [3.407, 5.007, 6.862], [8.854, 4.558, 8.789], [6.538, 3.216, 17.129], [5.357, 8.448, 6.299], [8.644, 4.939, 12.883], [4.016, 9.436, 6.641], [8.773, 2.27, 13.368], [8.147, 7.855, 6.15], [7.968, 3.675, 6.53], [6.979, 1.038, 6.823], [7.304, 10.127, 7.644], [3.026, 1.361, 12.485], [5.443, 5.697, 10.281], [9.425, 10.285, 14.016], [4.506, 4.257, 7.777], [0.11, 7.644, 7.762], [5.345, 5.358, 8.69], [6.98, 6.684, 13.552], [3.329, 9.028, 8.089], [9.567, 7.525, 5.382], [6.842, 2.643, 7.158], [8.057, 3.317, 11.066], [1.916, 0.302, 11.94], [3.099, 8.518, 11.781], [8.569, 0.693, 13.018], [4.63, 4.506, 10.998], [2.187, 9.476, 14.199], [6.896, 5.836, 10.983], [1.287, 4.58, 11.9], [0.522, 8.592, 12.591], [5.498, 9.317, 14.542], [10.262, 3.77, 24.638], [0.249, 9.456, 15.187], [8.325, 5.783, 18.922], [10.26, 10.46, 23.112], [5.01, 9.342, 22.825], [6.971, 7.876, 20.456], [5.163, 6.73, 20.516], [5.009, 6.62, 22.626], [5.011, 4.09, 22.816], [6.758, 3.77, 24.635], [3.518, 5.578, 20.868], [8.51, 9.345, 22.819], [3.217, 9.789, 18.976], [6.76, 5.208, 23.106], [10.262, 6.576, 24.577], [10.258, 1.326, 24.589], [7.77, 2.64, 19.344], [1.509, 9.34, 22.82], [6.82, 5.319, 20.941], [10.421, 9.11, 17.152], [1.509, 7.868, 24.209], [3.163, 0.272, 20.851], [3.232, 0.384, 15.433], [8.511, 4.095, 22.823], [10.318, 0.123, 20.904], [1.371, 0.649, 18.773], [9.526, 7.946, 20.005], [10.442, 5.603, 15.904], [5.018, 1.369, 22.628], [8.51, 6.622, 22.623], [3.257, 9.016, 24.64], [5.346, 5.764, 18.773], [4.061, 4.245, 17.24], [3.105, 9.606, 16.96], [4.81, 1.625, 20.601], [1.51, 2.621, 24.214], [6.828, 4.424, 19.014], [5.009, 7.869, 24.212], [10.195, 2.696, 20.701], [3.454, 6.97, 17.584], [10.262, 5.206, 23.106], [3.26, 6.573, 24.581], [1.514, 6.617, 22.623], [10.258, 9.017, 24.636], [3.26, 10.454, 23.111], [6.506, 9.5, 19.463], [6.759, 6.576, 24.58], [6.76, 9.018, 24.638], [8.511, 1.375, 22.628], [1.45, 1.858, 20.498], [1.512, 4.088, 22.819], [8.406, 0.046, 18.945], [3.261, 3.767, 24.636], [3.261, 5.206, 23.106], [8.509, 7.872, 24.208], [5.012, 2.622, 24.21], [3.262, 1.325, 24.581], [8.71, 1.449, 20.601], [1.506, 1.368, 22.631], [6.698, 0.412, 20.975], [4.61, 8.53, 19.746], [6.76, 10.46, 23.113], [1.101, 2.289, 17.171], [9.664, 2.345, 17.226], [4.953, 3.454, 14.87], [8.51, 2.622, 24.215], [4.997, 0.468, 18.946], [2.576, 1.949, 13.897], [6.764, 1.328, 24.588], [1.755, 3.211, 18.826], [1.011, 3.891, 15.757], [10.376, 9.507, 19.143], [5.01, 2.736, 16.338], [3.444, 4.251, 19.412], [0.658, 7.389, 15.338], [8.699, 6.492, 20.463], [3.376, 5.82, 15.283], [3.174, 2.816, 20.888], [1.654, 8.516, 19.172], [5.189, 1.038, 16.01], [2.016, 4.375, 10.464], [5.948, 6.368, 16.021], [9.915, 5.497, 20.962], [1.564, 7.645, 17.326], [0.536, 6.036, 17.632], [6.261, 9.047, 17.444], [2.809, 3.833, 14.768], [7.949, 1.693, 17.512], [2.37, 4.47, 13.039], [1.171, 0.628, 15.86], [4.322, 5.903, 16.639], [7.838, 8.164, 15.458], [3.116, 2.192, 16.422], [5.23, 3.265, 19.6], [6.738, 9.453, 15.897], [8.475, 5.64, 15.626]]}, "structure_after_r2SCAN": {"cell_angstrom": [10.5, 10.5, 30.0], "elements": "O O O O O O Si Si O Si Si O Si Si O O O Si O O O O O Si O Si O O O O O O Si O O Si Si Si O Si O O O O Si O O O Si O O Si Si Si O Si O O O Si O Si O O O Si O O O Si O O O Hf O Hf O O Hf O O O O O Hf Hf O O O O O O Hf O Hf O O O O Hf O O O O O O Hf Hf Hf Hf O O Hf O O O Hf Hf O O O Hf O O O Hf Hf Hf O Hf O O O Hf Hf O O Hf O O O O O Hf V Sc O V O O O O O O O Sc O O Sc Sc O O V O O O V O", "tags": "010010110101110000001111100001100101110110010101000011100010001111111111211221122212122212112112111122211112121122222122212122222121121112112111111111111111111111111111", "positions_angstrom": [[6.141, 8.973, 7.656], [0.546, 6.065, 12.144], [9.391, 1.949, 9.416], [10.166, 5.298, 6.61], [0.726, 7.695, 10.207], [6.963, 2.756, 8.768], [8.342, 3.185, 9.497], [1.894, 9.416, 12.641], [1.742, 6.793, 5.838], [4.334, 8.642, 10.832], [8.683, 5.002, 7.216], [8.938, 0.409, 11.485], [8.957, 3.567, 12.33], [5.56, 10.157, 13.076], [5.403, 3.307, 6.81], [3.148, 7.397, 8.014], [1.824, 9.548, 8.339], [3.17, 6.574, 6.61], [3.683, 3.306, 8.788], [4.172, 9.455, 9.405], [5.545, 9.209, 11.76], [7.646, 0.6, 16.055], [8.863, 7.365, 11.683], [3.348, 3.662, 10.335], [4.597, 7.121, 10.456], [0.199, 6.823, 6.36], [8.494, 9.266, 6.932], [4.538, 7.1, 5.882], [6.724, 8.22, 5.36], [4.259, 0.609, 12.966], [0.016, 3.557, 11.92], [7.877, 6.436, 6.994], [0.592, 8.653, 8.926], [3.281, 2.302, 11.181], [10.077, 9.801, 9.409], [9.042, 0.42, 9.886], [-0.019, 7.45, 11.618], [7.205, 6.924, 15.176], [7.638, 0.006, 9.17], [7.756, 6.309, 12.27], [6.931, 0.466, 13.124], [3.407, 5.007, 6.862], [8.854, 4.558, 8.789], [6.372, 3.513, 17.116], [5.357, 8.448, 6.299], [8.521, 5.012, 12.896], [4.016, 9.436, 6.641], [8.705, 2.342, 13.343], [8.147, 7.855, 6.15], [7.968, 3.675, 6.53], [6.979, 1.038, 6.823], [7.304, 10.127, 7.644], [2.936, 1.452, 12.474], [5.371, 5.735, 10.288], [9.366, 10.387, 14.032], [4.506, 4.257, 7.777], [0.11, 7.644, 7.762], [5.345, 5.358, 8.69], [6.962, 6.908, 13.552], [3.329, 9.028, 8.089], [9.567, 7.525, 5.382], [6.842, 2.643, 7.158], [8.0, 3.368, 11.045], [1.792, 0.396, 11.994], [3.024, 8.635, 11.803], [8.513, 0.761, 13.004], [4.557, 4.532, 10.979], [2.111, 9.631, 14.251], [6.802, 5.929, 11.02], [1.223, 4.645, 11.832], [0.475, 8.643, 12.597], [5.359, 9.527, 14.583], [10.031, 4.291, 24.663], [0.17, 9.698, 15.292], [8.045, 6.304, 18.906], [10.029, 10.982, 23.138], [4.78, 9.863, 22.851], [6.728, 8.354, 20.491], [4.934, 7.177, 20.533], [4.779, 7.141, 22.652], [4.78, 4.612, 22.842], [6.528, 4.292, 24.661], [3.29, 6.044, 20.88], [8.279, 9.867, 22.845], [2.985, 10.22, 19.041], [6.529, 5.73, 23.132], [10.032, 7.098, 24.603], [10.027, 1.848, 24.615], [7.652, 3.149, 19.316], [1.278, 9.862, 22.846], [6.613, 5.79, 20.939], [10.252, 9.434, 17.245], [1.279, 8.389, 24.235], [2.934, 0.751, 20.89], [3.143, 0.572, 15.472], [8.28, 4.616, 22.849], [10.101, 0.618, 20.929], [1.176, 1.056, 18.791], [9.264, 8.43, 20.039], [10.353, 5.847, 15.98], [4.787, 1.89, 22.654], [8.279, 7.144, 22.649], [3.026, 9.538, 24.665], [5.054, 6.148, 18.816], [3.958, 4.556, 17.134], [2.92, 9.902, 17.051], [4.589, 2.079, 20.627], [1.279, 3.142, 24.24], [6.61, 4.879, 19.009], [4.779, 8.391, 24.238], [10.016, 3.18, 20.706], [3.189, 7.191, 17.358], [10.032, 5.728, 23.132], [3.03, 7.095, 24.607], [1.284, 7.139, 22.649], [10.028, 9.539, 24.662], [3.029, 10.976, 23.137], [6.291, 9.972, 19.487], [6.529, 7.098, 24.606], [6.53, 9.54, 24.664], [8.28, 1.896, 22.654], [1.26, 2.336, 20.512], [1.281, 4.609, 22.845], [8.213, 0.524, 18.969], [3.031, 4.289, 24.662], [3.03, 5.728, 23.132], [8.279, 8.394, 24.234], [4.781, 3.144, 24.236], [3.032, 1.847, 24.606], [8.514, 1.952, 20.627], [1.276, 1.889, 22.657], [6.48, 0.912, 20.985], [4.387, 8.959, 19.749], [6.53, 10.982, 23.139], [1.008, 2.592, 17.16], [9.572, 2.769, 17.176], [4.886, 3.607, 14.823], [8.28, 3.144, 24.24], [4.763, 0.902, 18.972], [2.558, 2.055, 13.908], [6.534, 1.849, 24.614], [1.647, 3.586, 18.778], [0.996, 4.19, 15.733], [10.169, 9.947, 19.205], [4.899, 2.953, 16.316], [3.283, 4.712, 19.401], [0.574, 7.64, 15.505], [8.421, 6.968, 20.468], [3.379, 6.007, 15.026], [2.979, 3.304, 20.907], [1.445, 8.928, 19.3], [5.106, 1.229, 16.012], [1.933, 4.466, 10.375], [5.858, 6.626, 16.021], [9.644, 5.988, 20.965], [1.323, 7.904, 17.544], [0.336, 6.249, 17.748], [6.148, 9.421, 17.489], [2.744, 4.005, 14.7], [7.862, 2.102, 17.524], [2.356, 4.464, 12.907], [1.074, 0.898, 15.864], [4.167, 6.165, 16.465], [7.677, 8.486, 15.491], [3.041, 2.436, 16.419], [5.065, 3.69, 19.625], [6.613, 9.822, 15.936], [8.405, 5.964, 15.634]]}, "run_times": ["melt and quench of 2 cells with the learned potential PET-MAD, 64 runs (168 atoms): 1,994 to 5,073 s each on 4 vCPUs (AMD EPYC, Intel Xeon).", "r²SCAN relaxation, 128 runs (168 atoms): 128 to 999 s each on 16 vCPUs (AMD EPYC, Intel Xeon).", "HSE06 single point, 4 runs (168 atoms): 721 to 1,553 s each on 16 vCPUs (AMD EPYC, Intel Xeon)."]}